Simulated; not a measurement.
{"material": "amorphous Al₅₈Ge₃₅B₇ oxide", "family": "silicate glasses and oxynitrides", "design": {"base": "Al", "second": "Ge", "second_percent": 35, "third": "B", "third_percent": 7, "fourth": null, "fourth_percent": 0, "nitrogen": 0}, "nominal_atomic_percent": {"Al": 21.68, "B": 2.62, "Ge": 13.08, "O": 62.62}, "method": "One cell of this glass, which learned potentials quenched from the melt and DFT then relaxed. One cell's values scatter about the glass's. Springs kept the hot anions from pairing. So fast a quench leaves more disorder than a real glass has, and the composition may really crystallise or unmix. VASP then calculated the cells in r²SCAN+rVV10 at one k-point, without spin. A cell counts as relaxed if no force is over 0.15 eV/Å. A learned potential proposes how the ions follow a strain or a field, and directions in which it slides are pinned. That can leave one cell's modulus a fifth too high. The moduli are Voigt's averages, an upper bound. Neighbours are counted within 1.32 times the cation's usual distance to its three nearest anions, and their means are over the cations. The mean bond length averages each kind of bond's median. The formation energy is from the elements' crystals and molecules, whose runs had their own cutoff and k-meshes, with no correction. The electrons' responses are plain r²SCAN's. The spectrum is of independent electrons on a finer mesh, with the empty bands raised by HSE06's shift. Tauc's line is fitted where α is 30,000 to 200,000 per cm, and no gap is given where it ends well below the cells' lowest transitions. The index is at 633 nm, from ε∞ in a finite field, with that spectrum's dispersion.", "check_against_measurements": {"summary": "Against measurements on dense films and bulk glasses of oxides and oxynitrides, this method's mean error, and its root-mean-square error in a change, were: density 1% low and 5% (45 cases); Young's modulus 18% low and 21% (29 cases); index 1% high and 3% (34 cases); dielectric constant κ 3% low and 37% (76 cases); Tauc gap 13% low and 23% (31 cases, and 1 with no value). Over amorphous materials of all sorts, they were 1% high and 2% for 50 bond lengths, and 1% high and 13% for 53 coordination numbers. No formation energy or thermal conductivity was compared.", "properties": {"density": {"bar": "met", "least_change_taken_as_resolved": "12%"}, "Young's modulus": {"bar": "missed, with an error in a change of 21% (23% among films), against a bar of 11% and 64% for predicting no change", "least_change_taken_as_resolved": "26%"}, "refractive index": {"bar": "missed, with an error in a change of 4.1% among films, against a bar of 3.5% and 19% for predicting no change", "least_change_taken_as_resolved": "7%"}, "dielectric constant κ": {"bar": "missed, with an error in a change of 37% (45% among films), against a bar of 15% and 90% for predicting no change", "least_change_taken_as_resolved": "45%"}, "Tauc gap": {"bar": "missed, with an error in a change of 23%, against a bar of 9% and 39% for predicting no change", "least_change_taken_as_resolved": "26%"}, "mean bond length": {"bar": "missed, with an error in a change of 2.7% among films, against a bar of 2% and 22% for predicting no change", "least_change_taken_as_resolved": "4%"}, "mean coordination number": {"bar": "missed, with an error in a change of 13% (15% among films), against a bar of 10% and 69% for predicting no change", "least_change_taken_as_resolved": "17%"}}}, "atoms_in_the_cell": {"Al": 21, "B": 3, "Ge": 13, "O": 62}, "density_g_per_cm3": 3.649, "youngs_modulus_gpa": 119.122, "mean_coordination": 4.595, "mean_bond_length_angstrom": 1.784, "formation_energy_ev_per_atom": -2.575, "bulk_modulus_gpa": 85.959, "shear_modulus_gpa": 46.934, "failures": [], "structure_from_the_learned_potential": {"cubic_cell_side_angstrom": 10.5, "positions_angstrom": {"Al": [[0.272, 9.728, 7.754], [5.31, 6.389, 10.449], [10.216, 4.646, 0.479], [1.657, 8.623, 5.407], [10.132, 7.722, 10.325], [3.58, 9.766, 6.808], [2.62, 7.956, 2.429], [9.022, 8.846, 5.665], [3.759, 1.231, 9.324], [4.441, 9.025, 9.5], [5.35, 4.401, 8.596], [6.749, 0.974, 9.727], [2.912, 2.205, 6.773], [4.921, 3.175, 0.717], [0.193, 2.107, 1.351], [2.2, 6.519, 10.49], [0.689, 2.04, 9.114], [0.472, 3.629, 6.246], [5.766, 2.042, 7.024], [3.326, 6.904, 7.869], [9.004, 1.301, 7.567]], "B": [[4.467, 8.912, 4.235], [6.32, 7.096, 2.638], [7.416, 4.525, 6.775]], "Ge": [[0.575, 6.558, 7.287], [8.246, 5.923, 9.087], [7.248, 8.723, 0.61], [5.964, 0.677, 4.115], [3.182, 1.17, 2.208], [0.031, 9.438, 3.077], [9.251, 4.058, 3.453], [3.705, 4.649, 5.938], [0.798, 1.509, 4.16], [7.818, 6.278, 4.818], [7.699, 1.998, 1.81], [4.185, 5.318, 2.722], [1.517, 9.772, 0.274]], "O": [[10.198, 0.952, 2.816], [9.131, 8.942, 3.943], [7.736, 3.338, 2.959], [2.224, 7.105, 6.414], [10.338, 3.866, 2.094], [0.035, 5.336, 6.211], [6.484, 3.737, 7.372], [2.984, 10.061, 9.712], [4.891, 2.62, 8.76], [7.373, 4.68, 5.424], [0.625, 3.321, 10.328], [1.083, 0.997, 0.261], [5.249, 0.135, 9.452], [3.759, 5.51, 4.422], [8.315, 5.182, 7.498], [7.681, 10.287, 0.136], [1.309, 8.056, 3.614], [9.262, 10.305, 6.614], [2.216, 4.036, 6.66], [3.806, 6.964, 9.695], [1.857, 2.202, 2.801], [0.472, 6.241, 0.463], [6.44, 5.916, 9.138], [8.616, 4.839, 10.375], [1.524, 1.967, 5.688], [1.792, 6.275, 8.662], [0.964, 10.229, 4.479], [2.886, 6.118, 1.833], [10.162, 3.075, 4.647], [4.376, 5.488, 7.379], [8.361, 7.563, 10.407], [10.11, 2.752, 7.533], [2.463, 10.087, 1.991], [7.324, 1.411, 8.116], [1.841, 9.8, 6.932], [7.067, 0.667, 2.753], [4.633, 3.717, 2.358], [10.189, 0.635, 8.689], [4.358, 1.124, 3.479], [4.378, 3.031, 6.01], [9.092, 5.779, 3.69], [4.199, 0.858, 7.044], [9.762, 6.85, 8.634], [3.728, 1.85, 0.638], [2.212, 8.135, 0.72], [4.24, 8.487, 7.799], [9.018, 1.974, 0.738], [5.682, 9.478, 4.515], [7.069, 8.147, 2.251], [2.326, 1.945, 8.447], [3.457, 9.112, 5.159], [7.919, 7.544, 5.959], [10.439, 9.089, 1.305], [4.735, 4.647, 10.294], [5.705, 8.196, 10.45], [6.441, 2.266, 0.526], [0.582, 8.891, 9.374], [6.362, 6.562, 3.874], [0.042, 8.194, 6.473], [5.532, 6.29, 1.773], [6.551, 1.463, 5.518], [4.211, 8.182, 3.128]]}}, "structure_relaxed_by_dft": {"cubic_cell_side_angstrom": 10.488, "positions_angstrom": {"Al": [[0.272, 9.714, 7.742], [5.306, 6.386, 10.44], [10.212, 4.639, 0.49], [1.656, 8.616, 5.395], [10.128, 7.714, 10.321], [3.584, 9.758, 6.794], [2.618, 7.947, 2.423], [9.002, 8.841, 5.67], [3.757, 1.216, 9.32], [4.441, 9.001, 9.49], [5.339, 4.399, 8.585], [6.741, 0.974, 9.709], [2.906, 2.205, 6.772], [4.914, 3.168, 0.696], [0.215, 2.113, 1.362], [2.207, 6.504, 10.478], [0.694, 2.038, 9.118], [0.468, 3.621, 6.242], [5.757, 2.044, 7.016], [3.33, 6.904, 7.862], [8.999, 1.302, 7.565]], "B": [[4.473, 8.904, 4.225], [6.308, 7.097, 2.643], [7.416, 4.514, 6.765]], "Ge": [[0.574, 6.547, 7.276], [8.241, 5.916, 9.083], [7.256, 8.722, 0.618], [5.962, 0.689, 4.111], [3.174, 1.166, 2.209], [0.023, 9.428, 3.071], [9.225, 4.064, 3.457], [3.685, 4.652, 5.933], [0.773, 1.509, 4.16], [7.804, 6.284, 4.817], [7.705, 1.989, 1.796], [4.19, 5.301, 2.712], [1.514, 9.758, 0.271]], "O": [[10.168, 0.939, 2.81], [9.116, 8.923, 3.949], [7.715, 3.337, 2.945], [2.224, 7.093, 6.405], [10.33, 3.867, 2.106], [0.032, 5.327, 6.189], [6.47, 3.735, 7.359], [2.986, 10.04, 9.701], [4.888, 2.616, 8.759], [7.383, 4.669, 5.408], [0.65, 3.327, 10.327], [1.085, 0.997, 0.264], [5.248, 0.126, 9.436], [3.739, 5.503, 4.409], [8.313, 5.168, 7.494], [7.682, 10.289, 0.137], [1.309, 8.045, 3.612], [9.246, 10.299, 6.611], [2.206, 4.037, 6.675], [3.81, 6.987, 9.684], [1.831, 2.196, 2.782], [0.478, 6.231, 0.462], [6.433, 5.904, 9.133], [8.614, 4.818, 10.365], [1.525, 1.982, 5.676], [1.8, 6.266, 8.659], [0.957, 10.22, 4.484], [2.89, 6.107, 1.822], [10.131, 3.064, 4.649], [4.37, 5.484, 7.376], [8.359, 7.546, 10.401], [10.102, 2.75, 7.534], [2.451, 10.068, 1.998], [7.316, 1.41, 8.103], [1.846, 9.792, 6.923], [7.047, 0.658, 2.732], [4.63, 3.695, 2.346], [10.187, 0.632, 8.683], [4.34, 1.126, 3.495], [4.363, 3.033, 6.004], [9.071, 5.795, 3.672], [4.201, 0.862, 7.03], [9.757, 6.84, 8.621], [3.729, 1.836, 0.635], [2.203, 8.119, 0.721], [4.247, 8.482, 7.781], [9.033, 1.986, 0.729], [5.686, 9.478, 4.516], [7.063, 8.146, 2.258], [2.328, 1.93, 8.442], [3.456, 9.1, 5.149], [7.898, 7.54, 5.979], [10.414, 9.067, 1.298], [4.707, 4.652, 10.278], [5.712, 8.189, 10.442], [6.437, 2.261, 0.513], [0.58, 8.879, 9.355], [6.335, 6.568, 3.887], [0.043, 8.19, 6.464], [5.538, 6.275, 1.768], [6.554, 1.478, 5.513], [4.216, 8.178, 3.111]]}}, "run_times": ["melt and quench on the learned potential PET-MAD-S 1.6 (with VASP's single points, to correct its pressure), 6 runs (99 atoms): 6,794 to 10,158 s each on 4 vCPUs (AMD EPYC).", "r²SCAN+rVV10 relaxation in VASP, 6 runs (99 atoms): 348 to 4,603 s each on 16 vCPUs (AMD EPYC, Intel Xeon).", "r²SCAN response to a field in VASP, 4 runs (99 atoms): 641 to 2,269 s each on 16 vCPUs (AMD EPYC, Intel Xeon).", "r²SCAN+rVV10 force constants in VASP, 4 runs (99 atoms): 620 to 1,228 s each on 16 vCPUs (AMD EPYC, Intel Xeon).", "r²SCAN+rVV10 elastic constants in VASP, 5 runs (99 atoms): 1,313 to 2,722 s each on 16 vCPUs (AMD EPYC, Intel Xeon).", "HSE06 levels in VASP, 4 runs (99 atoms): 119 to 691 s each on 16 vCPUs (AMD EPYC, Intel Xeon).", "r²SCAN optical spectrum in VASP, 4 runs (99 atoms): 605 to 899 s each on 16 vCPUs (AMD EPYC, Intel Xeon).", "r²SCAN+rVV10 elastic constants in VASP, with no result: 1,123 s on 16 vCPUs (AMD EPYC)."]}